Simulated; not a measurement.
{"formula": "Y6ScAl2", "space_group": "C2/m", "property": "plasma frequency and Fermi velocity", "method": {"name": "r²SCAN", "program": "The DFT code and BoltzTraP2 26.3.1", "known_error": "In our tests on 28 metals, its plasma frequencies missed the measured ones by 13% in the median and were mostly too high, most of all in the magnets Fe and FeSn, at 1.7 and 2.6 times the measured."}, "notes": ["BoltzTraP2 interpolated the bands from 2597 irreducible k-points. The sums over the Fermi surface are at 300 K, without spin–orbit coupling. The plasma frequency is Drude's, unscreened. All electrons are taken to have one mean free path λ, which isn't calculated. Correlations that make electrons heavier are left out.", "These are the figures of the magnetic order that is given, and can change much with that order."], "caution": "The crystal's structure or ground state is in some doubt; see the notes after the results.", "values": {"plasma_frequency_eV": 1.71, "rms_fermi_velocity_1e5_m_per_s": 2.04, "resistivity_times_mean_free_path_1e-16_ohm_m2": 38.2, "lowest_plasma_frequency_eV": 1.09, "highest_plasma_frequency_eV": 2.35, "resistivity_times_mean_free_path_along_best_axis_1e-16_ohm_m2": 22.7, "resistivity_times_mean_free_path_along_worst_axis_1e-16_ohm_m2": 77.3}, "structure": {"cell": {"a": 12.497, "b": 3.626, "c": 11.691, "beta": 107.87}, "sites": [["Y", "4i", 0.0296, 0, 0.3293], ["Y", "4i", 0.3103, 0, 0.4021], ["Y", "4i", 0.3224, 0, 0.119], ["Sc", "2a", 0, 0, 0], ["Al", "4i", 0.3549, 0, 0.8165]], "relaxed_in": "r²SCAN", "starting_structure": "a calculated one from the Alexandria database"}, "ground_state": {"method": "r²SCAN", "program": "dft", "energy_above_hull_meV_per_atom": 58, "magnetic_order": "antiferromagnetic", "kind_of_order_is_decided_in_this_method": false}, "notes_on_the_results": {"notes": ["The plasma frequency is 2.35 eV along b, 1.44 at 4° from [10−1] and 1.09 at 8° from [101], with a root mean square of 1.71. On their own k-mesh, these sums have 0.75 states per eV and atom at the Fermi level.", "The resistivity times λ is 22.7 × 10⁻¹⁶ Ω m² along b, 46.4 at 6° from [10−1] and 77.3 at 10° from [101], with a harmonic mean of 38.2.", "The remaining notes are on the crystal's structure and ground state.", "The magnetic order is undecided, since the lowest states are too close to rank with confidence. DFT often gives a metal weak moments that the real one lacks, so this one's may not be real."]}, "run_times": {"this_property": ["r²SCAN single point with band energies, 13 runs (18 atoms, 216 k-points, spin-polarised): from 73 s (bands at 53 k-points) to 2.9 min (bands at 649 k-points) on 16 vCPUs, summing to 28 min.", "BoltzTraP2, band interpolation and Boltzmann transport, 5 runs (18 atoms, 26 bands): from 4 s (53 irreducible k-points) to 38 s (2,597 irreducible k-points) on 4 vCPUs (Intel Xeon), summing to 60 s.", "Together these used 7.6 vCPU-hours."]}}